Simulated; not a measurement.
{"formula": "Cs2TlSbCl6", "space_group": "Fm-3m", "property": "refractive index and optical absorption", "method": {"name": "r²SCAN with spin–orbit coupling, by independent particles, with the shift that would give HSE06's gap without the coupling, and without excitons, local fields or phonons", "program": "dft", "known_error": "In our tests it missed 15 measured gaps of compounds of Tl, Pb or Bi by 0.4 eV on average, mostly too low, and eight refractive indices were 4% too high."}, "notes": ["Each transition is smeared by 0.1 eV, which limits how well an onset is placed.", "In our tests on five halides of Tl or Pb, HSE06's gap with the coupling was 0.4 to 1.0 eV narrower than the measured one.", "The remaining notes are on the crystal's structure and ground state.", "Without spin–orbit coupling, the gap in r²SCAN+rVV10 of a halide of Tl or Pb is typically about 10% too narrow.", "With spin–orbit coupling a gap in r²SCAN+rVV10 is usually too narrow, so it needn't be nearer the real one than the gap without."], "caution": "Some of these results are doubtful; see the notes after them.", "structure": {"cell": {"a": 11.193}, "sites": [["Cs", "8c", 0.25, 0.25, 0.25], ["Tl", "4a", 0, 0, 0], ["Sb", "4b", 0.5, 0.5, 0.5], ["Cl", "24e", 0.2647, 0, 0]], "relaxed_in": "r²SCAN+rVV10", "starting_structure": "a calculated one from the Open Quantum Materials Database"}, "values": {"refractive_index_at_long_wavelengths": 2.1, "electronic_permittivity": 4.43, "refractive_index_at_589_nm": 2.34, "abbe_number": null, "onset_of_direct_absorption_at_1_per_μm_eV": 1.36, "onset_above_band_gap_eV": 0.14, "onset_of_direct_absorption_at_10_per_μm_eV": 2.62, "direct_absorption_at_589_nm_per_μm": 4.3, "efficiency_of_an_ideal_solar_cell_0.5_μm_thick_by_direct_absorption_percent": 28.0}, "ground_state": {"method": "r²SCAN+rVV10", "program": "dft", "energy_above_hull_meV_per_atom": 35, "magnetic_order": "none"}, "notes_on_the_results": {"notes": ["Every transition is moved up by 0.30 eV, which without the coupling would make the least direct gap 1.85 eV, as in HSE06. The coupling narrows r²SCAN's least direct gap by 0.63 eV, to 0.92 eV, which the shift makes 1.22 eV. It narrows r²SCAN's band gap by 0.63 eV, and the same change turns the 1.85 eV in HSE06 into 1.22 eV.", "Up to 8 eV, the mean ε₂, smoothed by 0.1 eV, has peaks of 3.5 at 3.7 eV, 3.3 at 4.6 eV and 2.4 at 6.0 eV.", "Light of 589 nm lies above the direct gap, so the index there is the real part of a complex one, which we haven't tested and which can change fast with the wavelength. The index rises by 0.0948 from 656 to 486 nm, for an Abbe number of 14.1, which doesn't count, since the crystal absorbs at or near those wavelengths.", "Sunlight (AM1.5G) offers 39.1 mA/cm² above the band gap of 1.22 eV, of which a film 500 nm thick on a mirror, with no reflection at its front, absorbs 33.1. With only the radiative loss of a perfect absorber with that gap, a film's efficiency would be 28.0%.", "Without the coupling, by the same functional and shift, absorption would reach 1 per μm at 1.86 eV, which is 0.01 eV above its band gap of 1.85 eV; at 589 nm the absorption would be 3.9 per μm and the index 2.35; a film's efficiency would be 24.9%.", "The remaining notes are on the crystal's structure and ground state.", "Another structure of this formula, one from Alexandria in space group P2_1/c, lies 13 meV per atom below the crystal."]}, "run_times": {"this_property": ["r²SCAN single point, 2 runs (10 atoms): 7 s (5×5×5 k-mesh) and 9 s (3×3×3 k-mesh) on 4 vCPUs (Intel Xeon).", "r²SCAN single point with band energies, 2 runs (10 atoms, 3×3×3 k-mesh): 5 s (bands at 2 k-points) and 9 s (bands at 20 k-points) on 4 vCPUs (Intel Xeon).", "HSE06 single point with band energies (10 atoms, 3×3×3 k-mesh, bands at 1 k-point): 15 s on 16 vCPUs (Intel Xeon).", "r²SCAN+SOC single point with band energies (10 atoms, 3×3×3 k-mesh, with a search for the band edges over many further k-points): 8 s on 16 vCPUs (Intel Xeon).", "r²SCAN+SOC single point with independent-particle optics (10 atoms, 5×5×5 k-mesh, 25×25×25 k-mesh for the optics, 208 bands): 11 min on 16 vCPUs (Intel Xeon).", "r²SCAN single point with independent-particle optics (10 atoms, 5×5×5 k-mesh, 25×25×25 k-mesh for the optics, 104 bands): 63 s on 16 vCPUs (Intel Xeon).", "r²SCAN single point with independent-particle optics (10 atoms, 4×4×4 k-mesh, 104 bands, k·p interpolation between the k-points): 29 s on 4 vCPUs (Intel Xeon).", "Together these used 3.4 vCPU-hours."]}}